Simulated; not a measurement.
{"material": "PbHfO₃/SrZr₀.₇₅Ti₀.₂₅O₃ on PbHfO₃(001)", "family": "junctions of perovskite oxides", "design": {"substrate": "PbHfO3", "face": "001", "first": "PbHfO3", "second": "SrZr0.75Ti0.25O3"}, "junction": "PbHfO₃/SrZr₀.₇₅Ti₀.₂₅O₃ on PbHfO₃(001)", "structure": "perovskite", "substrate": "PbHfO₃", "face": "(001)", "method": {"program": "dft", "version": "0.2.0 for most permittivities and relaxations of superlattices", "settings": "PAW at 520 eV. Each layer is relaxed in r²SCAN as a strained bulk crystal. Its band edges are those of a dielectric-dependent hybrid, which is PBE0 with its share of exact exchange set once to the inverse of the layer's electronic permittivity in r²SCAN. r²SCAN adds the shifts from a finer k-mesh and from spin–orbit coupling. The potentials at the atoms of an r²SCAN superlattice line up the two layers, whose middles are held while the interfaces relax, and the barriers are the mean of its two interfaces'."}, "check_against_measurements": {"summary": "The barrier for holes was compared with five measured junctions (Schafranek et al., 2011; Treske et al., 2015; Baniecki et al., 2017; Kim et al., 2019; Hoffmann et al., 2026), which are too few for a verdict. Two of the five are photoemission values that their authors think 0.3 and 0.4 eV too small, and two more junctions were left out since laboratories disagree. Its mean error was 0.58 eV in a value, more than the measured values' mean size of 0.34 eV, and 0.43 eV in a change between two junctions, which beats predicting no change (0.73 eV) only through one of the five. Two barriers calculated as 1.1 eV were measured as 0.16 and 0.30 eV, and one calculated as −0.54 eV as 0.15 eV. HSE06, which hadn't been chosen beforehand, did better on the same five, with 0.37 eV in a value and 0.16 eV in a change. The barrier for electrons did worse than predicting no change, with a mean error of 1.2 eV on six junctions, whose values were derived from valence offsets and gaps, or from tunnelling fits that their authors call underestimates (Kim et al., 2017 and 2019; Cho et al., 2021). Alloys and the gaps are unchecked.", "properties": {"barrier for holes": {"bar": "missed, with too few cases, an error in a change of 0.43 eV, against a bar of 0.35 and 0.73 for predicting no change, and an error in a value of 0.58 eV, against a bar of 0.17", "least_change_taken_as_resolved": "0.75 eV"}}, "failed": {"barrier for electrons": "an error in a change of 0.83 eV, against a bar of 0.13 and 0.27 for predicting no change"}}, "warnings": "An alloy is one small ordered cell, the interfaces are undoped, and the atoms don't vibrate. Whether a layer could be grown, or would relax its strain, separate or take another structure, is untested. Each bulk layer keeps a centre of inversion, so a ferroelectric is calculated unpolarised. The superlattice's free planes can polarise. In five junctions with a titanate, barring their moves in the plane changed the r²SCAN line-up by up to 0.05 eV. Relaxed in the DFT code's r²SCAN, eleven alloys' lattice constants lay from 0.1% below to 0.8% above the interpolated ones, so an alloy's strains can be out by that much. Two B cations in equal amounts are in rock-salt order, whose gap may be far from a random alloy's. The layers share an AO plane at one interface and a BO₂ plane at the other, and the barriers are the mean of the two. Those planes leave no charge even where the cations' valences differ, so any electron gas is left out.", "definitions": "The barrier for electrons is the second layer's conduction edge less the first's, and that for holes is the first's valence edge less the second's. Of the four methods, the last is the result, and the only one that the check against measurements speaks of. The substrate only sets the lattice in the plane. Strain is positive under tension, against a lattice that in an alloy is interpolated linearly between calculated ones.", "barriers_from_the_first_layer_into_the_second_eV": {"r²SCAN": {"electrons": -0.58, "holes": 0.513}, "HSE06": {"electrons": -0.313, "holes": 0.787}, "dielectric-dependent hybrid": {"electrons": -0.194, "holes": 0.992}, "that hybrid with spin–orbit coupling": {"electrons": 0.173, "holes": 0.982}}, "calculated_alignment": "straddling (type I)", "layers": [{"material": "PbHfO₃", "is_an_ordered_model_of_an_alloy": false, "strains_along_the_cell_vectors_in_the_plane_percent": [0.0, 0.0], "principal_strains_in_the_plane_percent": [0.0, 0.0], "strain_along_the_growth_percent": -0.1, "mean_bonds_A": {"Hf–O": 2.089}, "mean_B_O_B_angles_degrees": {"in the plane": 159.4, "across the plane": 159.1}, "electronic_permittivity_r2scan": 5.77, "share_of_exact_exchange": 0.173, "orbitals_of_the_edges_r2scan": {"valence": {"O 2p": 0.765, "Pb 6s": 0.226}, "conduction": {"O 2s": 0.151, "O 2p": 0.065, "Hf 5s": 0.009, "Hf 6s": 0.007, "Hf 5d": 0.074, "Pb 6p": 0.692}}, "gap_eV": {"r²SCAN": 3.124, "HSE06": 3.696, "dielectric-dependent hybrid": 3.843, "that hybrid with spin–orbit coupling": 3.484}, "structure_before_relaxing_A": {"symbols": ["O", "O", "O", "O", "O", "O", "O", "O", "O", "O", "O", "O", "Hf", "Hf", "Hf", "Hf", "Pb", "Pb", "Pb", "Pb"], "cell": [[5.814, 0.0, 0.0], [0.0, 5.814, 0.0], [0.0, 0.0, 8.222]], "positions": [[1.30815, 1.59885, -0.205556], [4.21515, 1.30815, 0.205556], [1.59885, 4.50585, -0.205556], [4.50585, 4.21515, 0.205556], [0.290692, 0.0, 2.0555], [2.616308, 2.907, 2.0555], [1.30815, 1.59885, 4.316556], [4.21515, 1.30815, 3.905444], [1.59885, 4.50585, 4.316556], [4.50585, 4.21515, 3.905444], [-0.290692, 0.0, 6.1665], [3.197692, 2.907, 6.1665], [0.0, 0.0, 0.0], [2.907, 2.907, 0.0], [0.0, 0.0, 4.111], [2.907, 2.907, 4.111], [2.907, 0.0, 2.0555], [0.0, 2.907, 2.0555], [2.907, 0.0, 6.1665], [0.0, 2.907, 6.1665]]}, "structure_after_relaxing_A": {"symbols": ["O", "O", "O", "O", "O", "O", "O", "O", "O", "O", "O", "O", "Hf", "Hf", "Hf", "Hf", "Pb", "Pb", "Pb", "Pb"], "cell": [[5.814, 0.0, 0.0], [0.0, 5.814, 0.0], [0.0, 0.0, 8.213996]], "positions": [[1.283316, 1.622323, 7.927614], [4.190316, 1.284677, 0.286381], [1.623684, 4.529323, 7.927614], [4.530684, 4.191677, 0.286381], [0.377226, 0.03562, 2.053499], [2.529774, 2.94262, 2.053499], [1.283316, 1.622323, 4.393379], [4.190316, 1.284677, 3.820616], [1.623684, 4.529323, 4.393379], [4.530684, 4.191677, 3.820616], [5.436774, -0.03562, 6.160497], [3.284226, 2.87138, 6.160497], [0.0, -0.0, 0.0], [2.907, 2.907, 0.0], [0.0, -0.0, 4.106998], [2.907, 2.907, 4.106998], [2.946276, -0.061024, 2.053499], [-0.039276, 2.845976, 2.053499], [2.867724, 0.061024, 6.160497], [0.039276, 2.968024, 6.160497]]}}, {"material": "SrZr₀.₇₅Ti₀.₂₅O₃", "is_an_ordered_model_of_an_alloy": true, "strains_along_the_cell_vectors_in_the_plane_percent": [1.29, 1.29], "principal_strains_in_the_plane_percent": [1.29, 1.29], "strain_along_the_growth_percent": -0.65, "mean_bonds_A": {"Zr–O": 2.101, "Ti–O": 2.001}, "mean_B_O_B_angles_degrees": {"in the plane": 160.5, "across the plane": 158.3}, "electronic_permittivity_r2scan": 4.54, "share_of_exact_exchange": 0.22, "orbitals_of_the_edges_r2scan": {"valence": {"O 2p": 0.997}, "conduction": {"O 2p": 0.022, "Zr 4d": 0.255, "Ti 3d": 0.719}}, "gap_eV": {"r²SCAN": 3.057, "HSE06": 4.17, "dielectric-dependent hybrid": 4.64, "that hybrid with spin–orbit coupling": 4.64}, "structure_before_relaxing_A": {"symbols": ["O", "O", "O", "O", "O", "O", "O", "O", "O", "O", "O", "O", "Zr", "Zr", "Zr", "Ti", "Sr", "Sr", "Sr", "Sr"], "cell": [[5.814, 0.0, 0.0], [0.0, 5.814, 0.0], [0.0, 0.0, 8.055846]], "positions": [[1.30815, 1.59885, -0.201386], [4.21515, 1.30815, 0.201386], [1.59885, 4.50585, -0.201386], [4.50585, 4.21515, 0.201386], [0.290715, 0.0, 2.013962], [2.616285, 2.907, 2.013962], [1.30815, 1.59885, 4.229309], [4.21515, 1.30815, 3.826537], [1.59885, 4.50585, 4.229309], [4.50585, 4.21515, 3.826537], [-0.290715, 0.0, 6.041885], [3.197715, 2.907, 6.041885], [0.0, 0.0, 0.0], [2.907, 2.907, 0.0], [0.0, 0.0, 4.027923], [2.907, 2.907, 4.027923], [2.907, 0.0, 2.013962], [0.0, 2.907, 2.013962], [2.907, 0.0, 6.041885], [0.0, 2.907, 6.041885]]}, "structure_after_relaxing_A": {"symbols": ["O", "O", "O", "O", "O", "O", "O", "O", "O", "O", "O", "O", "Zr", "Zr", "Zr", "Ti", "Sr", "Sr", "Sr", "Sr"], "cell": [[5.814, 0.0, 0.0], [0.0, 5.814, 0.0], [0.000752, -0.003873, 8.065474]], "positions": [[1.226502, 1.682414, 7.771494], [4.127943, 1.224397, 0.266455], [1.686809, 4.58573, 7.799019], [4.58825, 4.127713, 0.293981], [0.402345, 0.093926, 2.025131], [2.550262, 2.956078, 2.094916], [1.417133, 1.573676, 4.296531], [4.240289, 1.410915, 3.788159], [1.574463, 4.399212, 4.277315], [4.39762, 4.236451, 3.768943], [5.412408, -0.097799, 6.040343], [3.26449, 2.854049, 5.970558], [0.0, 0.0, -0.0], [2.907, 2.907, -0.0], [0.000376, -0.001936, 4.032737], [2.907376, 2.905064, 4.032737], [2.923613, -0.129024, 2.075955], [-0.017083, 2.792165, 2.080497], [2.89114, 0.125151, 5.989519], [0.017835, 3.017962, 5.984977]]}}], "superlattice": {"thicknesses_A": {"PbHfO₃": 22.6, "SrZr₀.₇₅Ti₀.₂₅O₃": 26.2}, "atoms_held": [1, 3, 6, 8, 11, 14, 17, 20, 23, 26, 29, 31, 34, 36, 39, 42, 45, 48, 51, 53, 56, 59, 63, 66, 70, 73, 76, 79, 82, 85, 89, 92, 95, 98, 102, 105, 108, 111, 115, 118], "structure_before_relaxing_A": {"symbols": ["O", "O", "O", "O", "O", "O", "O", "O", "O", "O", "O", "O", "O", "O", "O", "O", "O", "O", "O", "O", "O", "O", "O", "O", "O", "O", "O", "O", "O", "O", "O", "O", "O", "Hf", "Hf", "Hf", "Hf", "Hf", "Hf", "Hf", "Hf", "Hf", "Hf", "Hf", "Pb", "Pb", "Pb", "Pb", "Pb", "Pb", "Pb", "Pb", "Pb", "Pb", "Pb", "O", "O", "O", "O", "O", "O", "O", "O", "O", "O", "O", "O", "O", "O", "O", "O", "O", "O", "O", "O", "O", "O", "O", "O", "O", "O", "O", "O", "O", "O", "O", "O", "O", "O", "O", "O", "O", "O", "O", "Zr", "Zr", "Zr", "Zr", "Zr", "Zr", "Zr", "Zr", "Zr", "Zr", "Ti", "Ti", "Ti", "Sr", "Sr", "Sr", "Sr", "Sr", "Sr", "Sr", "Sr", "Sr", "Sr", "Sr", "Sr", "Sr"], "cell": [[5.814, 0.0, 0.0], [0.0, 5.814, 0.0], [0.002444, -0.012587, 48.80128]], "positions": [[1.28576, 1.609736, 48.514898], [1.283316, 1.622323, 7.927614], [1.283316, 1.622323, 16.14161], [4.190316, 1.284677, 8.500377], [4.190316, 1.284677, 16.714373], [1.626128, 4.516736, 48.514898], [1.623684, 4.529323, 7.927614], [1.623684, 4.529323, 16.14161], [4.530684, 4.191677, 8.500377], [4.530684, 4.191677, 16.714373], [0.377226, 0.03562, 2.053499], [0.377226, 0.03562, 10.267495], [0.377226, 0.03562, 18.481491], [2.529774, 2.94262, 2.053499], [2.529774, 2.94262, 10.267495], [2.529774, 2.94262, 18.481491], [1.283316, 1.622323, 4.393379], [1.283316, 1.622323, 12.607375], [1.283316, 1.622323, 20.821371], [4.190316, 1.284677, 3.820616], [4.190316, 1.284677, 12.034612], [4.190316, 1.284677, 20.248608], [1.623684, 4.529323, 4.393379], [1.623684, 4.529323, 12.607375], [1.623684, 4.529323, 20.821371], [4.530684, 4.191677, 3.820616], [4.530684, 4.191677, 12.034612], [4.530684, 4.191677, 20.248608], [5.436774, 5.77838, 6.160497], [5.436774, 5.77838, 14.374493], [3.284226, 2.87138, 6.160497], [3.284226, 2.87138, 14.374493], [3.284226, 2.87138, 22.588489], [0.0, 0.0, 0.0], [5.814, 0.0, 8.213996], [5.814, 0.0, 16.427992], [2.907, 2.907, 8.213996], [2.907, 2.907, 16.427992], [5.814, 0.0, 4.106998], [5.814, 0.0, 12.320994], [5.814, 0.0, 20.53499], [2.907, 2.907, 4.106998], [2.907, 2.907, 12.320994], [2.907, 2.907, 20.53499], [2.946276, 5.752976, 2.053499], [2.946276, 5.752976, 10.267495], [2.946276, 5.752976, 18.481491], [5.774724, 2.845976, 2.053499], [5.774724, 2.845976, 10.267495], [5.774724, 2.845976, 18.481491], [2.867724, 0.061024, 6.160497], [2.867724, 0.061024, 14.374493], [0.039276, 2.968024, 6.160497], [0.039276, 2.968024, 14.374493], [0.039276, 2.968024, 22.588489], [1.225938, 1.685319, 24.310877], [1.22669, 1.681446, 32.376351], [1.227442, 1.677573, 40.441825], [4.128131, 1.223429, 24.871312], [4.128883, 1.219556, 32.936786], [4.129635, 1.215683, 41.00226], [4.127943, 1.224397, 0.266455], [1.686245, 4.588635, 24.338402], [1.686997, 4.584762, 32.403876], [1.687749, 4.580889, 40.46935], [4.588438, 4.126745, 24.898838], [4.58919, 4.122872, 32.964312], [4.589942, 4.118999, 41.029786], [4.58825, 4.127713, 0.293981], [0.402533, 0.092958, 26.629988], [0.403285, 0.089085, 34.695462], [0.404037, 0.085212, 42.760936], [2.55045, 2.95511, 26.699773], [2.551202, 2.951237, 34.765247], [2.551954, 2.947364, 42.830721], [1.417321, 1.572708, 28.901388], [1.418073, 1.568835, 36.966862], [1.418825, 1.564962, 45.032336], [4.240477, 1.409947, 28.393016], [4.241229, 1.406074, 36.45849], [4.241981, 1.402201, 44.523964], [1.574651, 4.398244, 28.882172], [1.575403, 4.394371, 36.947646], [1.576155, 4.390498, 45.01312], [4.397808, 4.235483, 28.3738], [4.39856, 4.23161, 36.439274], [4.399312, 4.227737, 44.504748], [5.411844, 5.719106, 22.579726], [5.412596, 5.715233, 30.6452], [5.413348, 5.71136, 38.710674], [5.4141, 5.707487, 46.776148], [3.264678, 2.853081, 30.575415], [3.26543, 2.849208, 38.640889], [3.266182, 2.845335, 46.706363], [5.814188, -0.000968, 24.604857], [5.81494, -0.004841, 32.670331], [5.815692, -0.008714, 40.735805], [2.907188, 2.906032, 24.604857], [2.90794, 2.902159, 32.670331], [2.908692, 2.898286, 40.735805], [2.907, 2.907, -0.0], [5.814564, -0.002904, 28.637594], [5.815316, -0.006777, 36.703068], [5.816068, -0.01065, 44.768542], [2.907564, 2.904096, 28.637594], [2.908316, 2.900223, 36.703068], [2.909068, 2.89635, 44.768542], [2.923801, 5.684008, 26.680812], [2.924553, 5.680135, 34.746286], [2.925305, 5.676262, 42.81176], [5.797105, 2.791197, 26.685354], [5.797857, 2.787324, 34.750828], [5.798609, 2.783451, 42.816302], [2.890576, 0.128056, 22.528902], [2.891328, 0.124183, 30.594376], [2.89208, 0.12031, 38.65985], [2.892832, 0.116437, 46.725324], [0.018023, 3.016994, 30.589834], [0.018775, 3.013121, 38.655308], [0.019527, 3.009248, 46.720782]]}, "structure_after_relaxing_A": {"symbols": ["O", "O", "O", "O", "O", "O", "O", "O", "O", "O", "O", "O", "O", "O", "O", "O", "O", "O", "O", "O", "O", "O", "O", "O", "O", "O", "O", "O", "O", "O", "O", "O", "O", "Hf", "Hf", "Hf", "Hf", "Hf", "Hf", "Hf", "Hf", "Hf", "Hf", "Hf", "Pb", "Pb", "Pb", "Pb", "Pb", "Pb", "Pb", "Pb", "Pb", "Pb", "Pb", "O", "O", "O", "O", "O", "O", "O", "O", "O", "O", "O", "O", "O", "O", "O", "O", "O", "O", "O", "O", "O", "O", "O", "O", "O", "O", "O", "O", "O", "O", "O", "O", "O", "O", "O", "O", "O", "O", "O", "Zr", "Zr", "Zr", "Zr", "Zr", "Zr", "Zr", "Zr", "Zr", "Zr", "Ti", "Ti", "Ti", "Sr", "Sr", "Sr", "Sr", "Sr", "Sr", "Sr", "Sr", "Sr", "Sr", "Sr", "Sr", "Sr"], "cell": [[5.814, 0.0, 0.0], [0.0, 5.814, 0.0], [0.002444, -0.012587, 48.80128]], "positions": [[1.303708, 1.577381, 48.443893], [1.283316, 1.622323, 7.927614], [1.285594, 1.622944, 16.12567], [4.190316, 1.284677, 8.500377], [4.202617, 1.298073, 16.704684], [1.608429, 4.502146, 48.44468], [1.623684, 4.529323, 7.927614], [1.614092, 4.521842, 16.147084], [4.530684, 4.191677, 8.500377], [4.528806, 4.198257, 16.706934], [0.278263, -0.146103, 2.051803], [0.377226, 0.03562, 10.267495], [0.360704, 0.13374, 18.472639], [2.627651, 2.757226, 2.042141], [2.529774, 2.94262, 10.267495], [2.522906, 2.817436, 18.474673], [1.352153, 1.545299, 4.39557], [1.283316, 1.622323, 12.607375], [1.321709, 1.595433, 20.841351], [4.193484, 1.274205, 3.866437], [4.190316, 1.284677, 12.034612], [4.201101, 1.297756, 20.248127], [1.553291, 4.451938, 4.397669], [1.623684, 4.529323, 12.607375], [1.636105, 4.541855, 20.813951], [4.529834, 4.177943, 3.870169], [4.530684, 4.191677, 12.034612], [4.511673, 4.221666, 20.259608], [5.431874, 5.717489, 6.164552], [5.436774, 5.77838, 14.374493], [3.286323, 2.805015, 6.162065], [3.284226, 2.87138, 14.374493], [3.268829, 2.796717, 22.573425], [0.02239, 0.042639, -0.014527], [5.814, 0.0, 8.213996], [5.817833, -0.010417, 16.417961], [2.907, 2.907, 8.213996], [2.911453, 2.928614, 16.424219], [5.816198, 0.042778, 4.123516], [5.814, 0.0, 12.320994], [5.83205, -0.03549, 20.518824], [2.902554, 2.954157, 4.116639], [2.907, 2.907, 12.320994], [2.910171, 2.945987, 20.52704], [2.971061, 6.083271, 2.039531], [2.946276, 5.752976, 10.267495], [2.973645, 5.901145, 18.492277], [5.747634, 3.149312, 2.044985], [5.774724, 2.845976, 10.267495], [5.793828, 2.759892, 18.462314], [2.873535, 0.172781, 6.155557], [2.867724, 0.061024, 14.374493], [0.032585, 3.073627, 6.153883], [0.039276, 2.968024, 14.374493], [0.044234, 2.779669, 22.569519], [1.24248, 1.68245, 24.360917], [1.22669, 1.681446, 32.376351], [1.22855, 1.67824, 40.435262], [4.157955, 1.250903, 24.926612], [4.128883, 1.219556, 32.936786], [4.129916, 1.218042, 41.000372], [4.143897, 1.211971, 0.167174], [1.719644, 4.621264, 24.387946], [1.686997, 4.584762, 32.403876], [1.687498, 4.581804, 40.466776], [4.561518, 4.171242, 24.969421], [4.58919, 4.122872, 32.964312], [4.589299, 4.120958, 41.028038], [4.605645, 4.112951, 0.169957], [0.404329, 0.110472, 26.631943], [0.403285, 0.089085, 34.695462], [0.407373, 0.100826, 42.757002], [2.542069, 2.94427, 26.725911], [2.551202, 2.951237, 34.765247], [2.55076, 2.956353, 42.82143], [1.417171, 1.56844, 28.915398], [1.418073, 1.568835, 36.966862], [1.417705, 1.584191, 45.016078], [4.240777, 1.40366, 28.408895], [4.241229, 1.406074, 36.45849], [4.232582, 1.400778, 44.51004], [1.578926, 4.397881, 28.892841], [1.575403, 4.394371, 36.947646], [1.58158, 4.40453, 44.999084], [4.403012, 4.225766, 28.381369], [4.39856, 4.23161, 36.439274], [4.411051, 4.232535, 44.495543], [5.421373, 5.935659, 22.554358], [5.411904, 5.710226, 30.64804], [5.413348, 5.71136, 38.710674], [5.425035, 5.726951, 46.776231], [3.266887, 2.851395, 30.58341], [3.26543, 2.849208, 38.640889], [3.268997, 2.846419, 46.681064], [5.810378, -0.044303, 24.604343], [5.81494, -0.004841, 32.670331], [5.816079, -0.008872, 40.735245], [2.923267, 2.910012, 24.653342], [2.90794, 2.902159, 32.670331], [2.908635, 2.897543, 40.726813], [2.893667, 2.958432, -0.063946], [5.818548, -0.012247, 28.640567], [5.815316, -0.006777, 36.703068], [5.808334, -0.019805, 44.763953], [2.910434, 2.9002, 28.653204], [2.908316, 2.900223, 36.703068], [2.893376, 2.883947, 44.745111], [2.924268, 5.691049, 26.699593], [2.924553, 5.680135, 34.746286], [2.924451, 5.666302, 42.804969], [5.796916, 2.757925, 26.703148], [5.797857, 2.787324, 34.750828], [5.793459, 2.775187, 42.810166], [2.888787, 0.151905, 22.567542], [2.893259, 0.12488, 30.600189], [2.89208, 0.12031, 38.65985], [2.896752, 0.130185, 46.707149], [0.017591, 3.014744, 30.594408], [0.018775, 3.013121, 38.655308], [0.015771, 3.020575, 46.713559]]}}, "run_times": ["r²SCAN relaxation of a strained layer in the DFT code, 4 runs (20 atoms): 68 to 104 s each on 16 vCPUs (AMD EPYC, Intel Xeon).", "r²SCAN bands and permittivity of a strained layer in the DFT code, 2 runs (20 atoms): 128 to 215 s each on 16 vCPUs (Intel Xeon).", "r²SCAN, HSE06, dielectric-dependent hybrid and spin–orbit levels of a strained layer in the DFT code, 2 runs (20 atoms): 195 to 252 s each on 16 vCPUs (AMD EPYC, Intel Xeon).", "r²SCAN relaxation of the superlattice (120 atoms): 550 s on 16 vCPUs (Intel Xeon)."]}